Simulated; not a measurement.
{"formula": "Y4Pt3Si", "space_group": "Pmm2", "property": "orbital make-up of the electronic states", "method": {"name": "r²SCAN, with Löwdin's projections of the states", "program": "our DFT code", "known_error": "In our tests on 61 crystals, our DFT code and VASP agreed within 0.05 eV on a centre and 1 point on a share nine times in ten, but another choice of orbitals often changes a share by 10 to 60% of itself, and typically moves a centre by 0.1 eV, or by 0.3 for an early metal's d and 0.7 for a metal's p."}, "notes": ["Our DFT code projects the states on free atoms' orbitals, made orthogonal by Löwdin's method, and our own script averages over energy, so counts and shares are approximate.", "A shell's centre is the mean energy of the middle 80% of its filled states, over all its element's atoms, and its marks are the means around their 10% and 90% points. Its count includes its share of the bonds, so a formally empty shell has one too.", "Energies are from the Fermi level, and states are counted down to −12 eV, or −17 for Y 4d and Si 3p. A shell may have gaps between its marks, so its centre is a mean and needn't be a level. Weight in a distant band can pull a mark far out, and the centre too.", "Densities of states are of both spins, and are converged to about 5%, except beside narrow peaks and in dips. Those at the Fermi level are averaged over about 0.1 eV, so beside a steep edge they take in its tail.", "The rest of the states lies in shells that aren't named, such as most elements' outer s, or in no orbital, as between the atoms. Most metals' empty p shells aren't projected on, so their neighbours' counts and shares take in part of that weight.", "The d shell of Y is wide enough to take in part of the neighbours' states, so its weight in the filled states and at the Fermi level can be too high.", "These states are calculated without spin–orbit coupling, which would split Pt 5d."], "structure": {"cell": {"a": 3.946, "b": 4.221, "c": 10.708}, "sites": [["Y", "1a", 0, 0, 0], ["Y", "1b", 0, 0.5, 0.2801], ["Y", "1c", 0.5, 0, 0.4949], ["Y", "1d", 0.5, 0.5, 0.7801], ["Pt", "1a", 0, 0, 0.728], ["Pt", "1b", 0, 0.5, 0.5537], ["Pt", "1c", 0.5, 0, 0.2149], ["Si", "1d", 0.5, 0.5, 0.0642]], "relaxed_in": "r²SCAN", "starting_structure": "a calculated one from the Alexandria database"}, "values": {"filled_shells": {"Y 4d": {"electrons_per_atom": 2.0, "centre_eV": -2.57, "lower_mark_eV": -5.2, "upper_mark_eV": -0.3}, "Pt 5d": {"electrons_per_atom": 9.0, "centre_eV": -3.54, "lower_mark_eV": -4.6, "upper_mark_eV": -2.3}, "Si 3p": {"electrons_per_atom": 3.2, "centre_eV": -2.38, "lower_mark_eV": -4.8, "upper_mark_eV": -0.5}}, "states_at_the_fermi_level_per_eV_per_atom": 0.62, "mean_states_per_eV_per_atom_in_ranges_from_the_fermi_level": {"−1.5 to 0 eV": 0.51, "−0.3 to 0 eV": 0.59, "0 to 0.3 eV": 0.69, "0 to 1.5 eV": 0.68}, "shares_at_the_fermi_level_percent": {"Y 4d": 57, "Si 3p": 10, "Pt 5d": 8, "the rest": 25}, "states_at_the_fermi_level_per_eV_per_atom_of_its_element": {"Y 4d": 0.72, "Pt 5d": 0.13, "Si 3p": 0.48}}, "ground_state": {"method": "r²SCAN", "program": "our DFT code", "energy_above_hull_meV_per_atom": 19, "magnetic_order": "none"}, "notes_on_the_results": {"notes": ["Within 1.5 eV of the Fermi level the density of states, per eV and atom and averaged over about 0.1 eV, is highest (0.88) at the upper end of that range. Within 1.5 eV of the Fermi level it is lowest (0.35) at −1.20 eV."]}, "run_times": {"this_property": ["Our DFT code, r²SCAN single point with density of states (8 atoms, 324 k-points, 1,632-point k-mesh for the density of states): 34 s on 16 vCPUs (AMD EPYC)."]}}